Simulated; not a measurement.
{"fragment": "HF", "formula": "HF", "face": "Ti₅Si₃(0001)", "about": "Part of a network of reactions for the thermal atomic layer deposition of Ti5Si3 on itself. The slab was cut from the crystal at rev-vdW-DF2's lattice (a = 7.444, c = 5.105 Å), and is 7.7 Å thick, with its lowest 53% of atoms held and Si and Ti outermost. In rev-vdW-DF2 it had the lowest surface energy of 13 endings of 3 low-index faces that aren't polar, each in its smallest cell, at chemical potentials midway between those of the film's equilibria with its two neighbouring solids. It's a magnet in rev-vdW-DF2, with up to 0.3 μB on an atom, and the learned potentials that proposed its structures take no spin. In rev-vdW-DF2's tests of this slab with Cl, CO and an adatom, a finer k-mesh than the energies' moved an energy of adsorption by up to 0.005 eV (0.2%), and more held layers by 0.08 eV (3.8%), where the percentages are of those energies' mean size. The moments lie in the slab's held underside, and the calculated crystal has none. They vary by a few μB a cell with the method and the k-mesh, at little cost in energy. r²SCAN+rVV10 would make the clean slab a stronger magnet, and 10 meV an atom lower than without spin, but that state isn't used.", "method": "Plane-wave PAW DFT. rev-vdW-DF2 made the structures and vibrations, from starts that learned potentials proposed, and r²SCAN+rVV10, optB88-vdW and RPBE are single points on those structures. optB88-vdW is close kin to rev-vdW-DF2, so their agreement shows little, and RPBE has no dispersion, so it binds large fragments too weakly. A star marks what is adsorbed. Each fragment is alone in its cell on a clean face, where a film that grows is crowded and rough. Energies are electronic, with no zero-point energy unless they say so. The slab is Ti54Si36, with its lowest 48 atoms held, in a cell of 1.44 nm² by 22.5 Å, with a dipole correction. Its k-mesh is 2×2 shifted for structures and 3×3 shifted for energies, which are extrapolated from a Gaussian smearing of 0.2 eV. Each energy had a search for lower electronic states. rev-vdW-DF2's also tested for a magnet, and the other methods have spin only where it found one. Free molecules and solids were relaxed in rev-vdW-DF2 too, in cells and meshes of their own, and each method has one cutoff for them and the slab. Atoms count as bonded within 1.22 times the sum of their covalent radii plus 0.1 Å, and hollows of different stacking aren't told apart. Wavenumbers are with the slab held still, so by the reduced mass the stretch of a bond to one of its atoms is too low, by up to about half where that atom is much the lighter.", "search": "The learned potential PET-MAD relaxed 32 starts, which were made by docking it at random sites. It then tried 16 changes to the lowest. Another learned potential relaxed 48 more starts. DFT relaxed 4 of the proposed structures.", "known_errors": ["Against 9 binding energies of H, O and small molecules on Ru, Rh and Ir, derived from measurements, the mean absolute error was 0.33 eV (29% of the mean size) in rev-vdW-DF2, 0.49 (43%) in r²SCAN+rVV10, 0.33 (29%) in optB88-vdW and 0.29 (25%) in RPBE. In rev-vdW-DF2, all of them were too strong. RPBE's error is mostly that of NH₃ and two alkanes, which it binds too weakly or not at all. In rev-vdW-DF2, 7 differences between them of over 0.2 eV (0.61 on average) were 25% off, and 100% had the right sign. So rev-vdW-DF2 missed our pass mark (0.2 eV and 25%, with differences under 50% off and 85% right in sign). Trends between faces are barely tested. No measured case had a halogen, a precursor or a large ligand, or was on Mo or a compound.", "A random 75 early fragments were searched again, about three times as hard and from another seed. In rev-vdW-DF2 that found a state over 0.1 eV lower (3% of a mean formation energy) in 6 of them, by at most 0.8 eV. The larger ones among them had had about 50 to 65 starts on PET-MAD, where later ones have 112."], "first_starts_that_became_something_else_on_PET-MAD": {"F* + H*": 4}, "adsorption_energy_eV": {"reaction": "HF(g) → HF*", "rev-vdW-DF2": -0.55, "r²SCAN+rVV10": -0.64, "optB88-vdW": -0.55, "RPBE": -0.26, "range": "0.38 eV, 76% of their mean size (0.09 eV without RPBE)", "signs": "agree"}, "desorption": {"about": "Whole, by detailed balance with an ideal gas, assuming that every collision sticks with no barrier, on 15 sites a nm². It may react sooner. The adsorbate's atoms vibrate harmonically on a rigid slab, with imaginary modes and those under 50 cm⁻¹ raised to that, which understates the entropy of what is loosely bound.", "°C": [200, 300, 400], "rev-vdW-DF2_zero_point_change_on_adsorbing_eV": 0.01, "free_energy_of_adsorption_at_10_Pa_eV": {"rev-vdW-DF2": [0.45, 0.66, 0.87], "r²SCAN+rVV10": [0.37, 0.58, 0.79], "optB88-vdW": [0.45, 0.66, 0.87], "RPBE": [0.74, 0.95, 1.16]}, "log10_rate_constant_per_s": {"rev-vdW-DF2": [9.1, 10.0, 10.7], "r²SCAN+rVV10": [8.2, 9.3, 10.1], "optB88-vdW": [9.1, 10.0, 10.7], "RPBE": [12.2, 12.6, 12.9], "range": [4.0, 3.3, 2.8], "range_without_RPBE": [0.9, 0.7, 0.6]}}, "in_rev-vdW-DF2": {"bonded": "F to 1 Ti", "bonds_to_the_slab_Å": {"F1–Ti(s)": [2.21]}, "own_bonds_Å": {"F1–H2": 1.0}, "bader_charge_e": -0.16, "bader_charges_e": {"F1": -0.74, "H2": 0.58}, "work_function_eV": {"clean": 4.54, "with_it": 4.57}, "d_band_centre_of_the_bonded_atoms_when_clean_eV": 0.95, "moment_of_the_cell_μB": {"clean": 2.07, "with_it": 1.75}, "largest_move_of_a_slab_atom_Å": 0.15, "wavenumbers_cm-1": "72 142 201 407 691 2633", "poses_and_their_eV_above_it_on_the_structures_mesh": [["F to 1 Ti", 0.0], ["F to 1 Ti", 0.05]], "structure_Å": "F1 0.00 0.00 2.12; H2 -0.76 0.56 1.81; Ti(s) 0.27 -0.20 -0.06"}, "doubts": ["Some of these results are doubtful; see the notes after them."], "notes_on_the_results": {"doubts": ["It has no spin in r²SCAN+rVV10, which would make the slab a stronger magnet. Its energy includes rev-vdW-DF2's change with spin less the clean slab's, of -0.01 eV.", "It had the program's warning on its electronic state: unconfirmed state."]}, "run_times": ["a search for a fragment's poses with the learned potential PET-MAD (92 atoms): 161 s on 16 vCPUs (AMD EPYC).", "relaxations with a learned potential, and not DFT (92 atoms): 6 s on one shared H100.", "rev-vdW-DF2 relaxation of a slab, 5 runs (90 to 92 atoms): 360 to 877 s each on 16 vCPUs (AMD EPYC).", "rev-vdW-DF2 single point on a slab, with a search for lower electronic states, 5 runs (90 to 92 atoms): 141 to 5,708 s each on 16 vCPUs (AMD EPYC, Intel Xeon).", "r²SCAN+rVV10 single point on a slab, with a search for lower electronic states, 2 runs (90 to 92 atoms): 187 to 267 s each on 16 vCPUs (AMD EPYC, Intel Xeon).", "optB88-vdW single point on a slab, with a search for lower electronic states, 2 runs (90 to 92 atoms): 1,603 to 1,684 s each on 16 vCPUs (AMD EPYC, Intel Xeon).", "RPBE single point on a slab, with a search for lower electronic states, 2 runs (90 to 92 atoms): 799 to 1,356 s each on 16 vCPUs (AMD EPYC).", "rev-vdW-DF2 force constants of an adsorbate by finite differences in the DFT code (92 atoms): 1,539 s on 16 vCPUs (Intel Xeon)."]}